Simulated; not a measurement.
{"formula": "Mn3(P2O7)2", "space_group": "P1", "property": "orbital make-up of the electronic states", "method": {"name": "r²SCAN+U (U = 1.7 eV on Mn), with Löwdin's projections of the states", "program": "our DFT code", "known_error": "In our tests on eleven compounds of Cr to Ni, VASP's U, which acts on other orbitals than our DFT code's, gave the d states 1 to 9 points more of the valence edge, in one made the lowest empty state another band's, and moved the d states' centre up by up to 0.4 eV and the anion's p down by up to 0.6 in the five where those were compared, while another choice of orbitals often changes a share by 10 to 60% of itself."}, "notes": ["Our DFT code projects the states on free atoms' orbitals, made orthogonal by Löwdin's method, and our own script averages over energy, so counts and shares are approximate.", "A shell's centre is the mean energy of the middle 80% of its filled states, over all its element's atoms, and its marks are the means around their 10% and 90% points. Its count includes its share of the bonds, so a formally empty shell has one too.", "What a shell has below the lowest energy that is counted, as in the 2s bands of N, O and F, is left out, so its count can be short.", "Energies are from the valence-band top, and states are counted down to −12 eV. A shell may have gaps between its marks, so its centre is a mean and needn't be a level. Weight in a distant band can pull a mark far out, and the centre too.", "The U lowers the filled states of the shell that it acts on and raises the empty ones, so these figures depend on its size.", "The shares of the highest filled and the lowest empty state are means over any states that are degenerate with them. Those within 0.3 eV can differ, since a flatter band nearby can outweigh that state.", "The rest of the states lies in shells that aren't named, such as most elements' outer s, or in no orbital, as between the atoms. Most metals' empty p shells aren't projected on, so their neighbours' counts and shares take in part of that weight.", "The remaining notes are on the crystal's structure and ground state.", "In our tests on oxides, the gap in r²SCAN with a U missed measured ones by 0.5 eV on average, and was about as often too wide as too narrow.", "r²SCAN+U can choose the wrong magnetic order, or give one to a crystal that really has none.", "With a U, an order of the d orbitals can distort a crystal far more than it really does."], "caution": "The crystal's structure or ground state is in some doubt; see the notes after the results.", "values": {"filled_shells": {"Mn 3d": {"electrons_per_atom": 5.0, "centre_eV": -3.64, "lower_mark_eV": -6.6, "upper_mark_eV": -1.1}, "P 3p": {"electrons_per_atom": 1.1, "centre_eV": -6.57, "lower_mark_eV": -10.0, "upper_mark_eV": -3.2}, "O 2p": {"electrons_per_atom": 5.0, "centre_eV": -4.25, "lower_mark_eV": -8.1, "upper_mark_eV": -1.7}}, "shares_within_0.3_eV_of_the_valence_band_top_percent": {"Mn 3d": 59, "O 2p": 33, "P 3p": 1, "the rest": 7}, "shares_within_0.3_eV_of_the_conduction_band_bottom_percent": {"Mn 3d": 55, "O 2p": 36, "P 3p": 1, "the rest": 7}, "shares_of_the_highest_filled_state_percent": {"Mn 3d": 57, "O 2p": 36, "P 3p": 1, "the rest": 6}, "shares_of_the_lowest_empty_state_percent": {"Mn 3d": 56, "O 2p": 35, "P 3p": 1, "the rest": 8}, "other_spins_edge_below_the_valence_band_top_eV": 1.31, "other_spins_edge_above_the_conduction_band_bottom_eV": 2.48, "top_and_bottom_have_opposite_spins": false}, "structure": {"cell": {"a": 6.952, "b": 8.376, "c": 10.713, "alpha": 73.92, "beta": 80.55, "gamma": 93.67}, "sites": [["Mn", "1a", 0, 0, 0], ["Mn", "1a", 0.0279, 0.9086, 0.4363], ["Mn", "1a", 0.0575, 0.5211, 0.467], ["Mn", "1a", 0.0637, 0.419, 0.9186], ["Mn", "1a", 0.4546, 0.4482, 0.2683], ["Mn", "1a", 0.6235, 0.9776, 0.6415], ["P", "1a", 0.159, 0.6582, 0.1034], ["P", "1a", 0.1788, 0.1947, 0.172], ["P", "1a", 0.2647, 0.189, 0.557], ["P", "1a", 0.2735, 0.6966, 0.6504], ["P", "1a", 0.8049, 0.7195, 0.2595], ["P", "1a", 0.822, 0.2457, 0.3538], ["P", "1a", 0.9064, 0.2403, 0.7321], ["P", "1a", 0.9143, 0.7606, 0.8016], ["O", "1a", 0.1097, 0.1705, 0.6892], ["O", "1a", 0.1415, 0.8015, 0.7292], ["O", "1a", 0.1627, 0.2184, 0.0247], ["O", "1a", 0.1716, 0.0143, 0.2432], ["O", "1a", 0.1804, 0.6988, 0.5255], ["O", "1a", 0.1852, 0.5531, 0.0083], ["O", "1a", 0.192, 0.0781, 0.4834], ["O", "1a", 0.2112, 0.8415, 0.0372], ["O", "1a", 0.2598, 0.594, 0.2236], ["O", "1a", 0.2673, 0.523, 0.7397], ["O", "1a", 0.2843, 0.3754, 0.4744], ["O", "1a", 0.3505, 0.3081, 0.1799], ["O", "1a", 0.4532, 0.145, 0.6049], ["O", "1a", 0.469, 0.8053, 0.6042], ["O", "1a", 0.6044, 0.6191, 0.306], ["O", "1a", 0.6346, 0.2915, 0.3063], ["O", "1a", 0.7408, 0.1183, 0.7278], ["O", "1a", 0.797, 0.0643, 0.441], ["O", "1a", 0.8045, 0.8169, 0.6854], ["O", "1a", 0.8079, 0.8975, 0.1804], ["O", "1a", 0.8777, 0.5712, 0.8644], ["O", "1a", 0.8816, 0.8574, 0.8991], ["O", "1a", 0.9008, 0.3641, 0.4214], ["O", "1a", 0.9113, 0.4178, 0.6516], ["O", "1a", 0.9111, 0.707, 0.3793], ["O", "1a", 0.9154, 0.2325, 0.8776], ["O", "1a", 0.9281, 0.6216, 0.1697], ["O", "1a", 0.9773, 0.2628, 0.2227]], "relaxed_in": "r²SCAN+U (U = 1.7 eV on Mn)", "starting_structure": "a calculated one from the Materials Project"}, "ground_state": {"method": "r²SCAN+U", "program": "our DFT code", "energy_above_hull_meV_per_atom": 51, "magnetic_order": "ferromagnetic"}, "notes_on_the_results": {"notes": ["The remaining notes are on the crystal's structure and ground state.", "The crystal's relaxation began in space group P1 with 21 atoms in the primitive cell, and didn't keep that symmetry.", "Another structure of this formula, one from the Materials Project in space group P2_1/c, lies 27 meV per atom below the crystal.", "The electrons with a U may settle in several states, and this is the lowest that a search found in this cell."]}, "run_times": {"this_property": ["Our DFT code, r²SCAN+U single point with density of states (84 atoms, 3×3×3 k-mesh, 180-point k-mesh for the density of states, spin-polarised): 60 min on 16 vCPUs (AMD EPYC)."]}}